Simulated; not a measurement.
{"formula": "Ca2AsP", "space_group": "P-6m2", "property": "spin–orbit splittings at the band edges", "method": {"name": "r²SCAN with spin–orbit coupling", "program": "dft", "known_error": "In our tests on 11 semiconductors with no atom heavier than tellurium, r²SCAN's split-off energies were typically 5% under the measured ones (in Carrier and Wei, arXiv:cond-mat/0403409), while its gaps are usually too narrow, and its spin splittings have had only one test against measurement (Sakano et al., arXiv:1205.3005)."}, "notes": ["The bands, and so the gap, were made self-consistent with spin–orbit coupling, with no atom moved."], "caution": "Some of these results are doubtful; see the notes after them.", "structure": {"cell": {"a": 4.504, "c": 11.401}, "sites": [["Ca", "1a", 0, 0, 0], ["Ca", "1b", 0, 0, 0.5], ["Ca", "2h", "1/3", "2/3", 0.2439], ["As", "2i", "2/3", "1/3", 0.386], ["P", "2i", "2/3", "1/3", 0.1031]], "relaxed_in": "r²SCAN+rVV10", "starting_structure": "a calculated one from the Alexandria database"}, "values": {"r²SCAN_gap_without_the_coupling_eV": 0.24, "r²SCAN_gap_with_the_coupling_eV": 0.19, "valence_top_at": "Γ", "conduction_bottom_at": "Γ", "valence_spin_splitting_meV": 0, "valence_spin_splitting_coefficient_α_eV_Å": "under 0.05", "conduction_spin_splitting_meV": 0, "conduction_spin_splitting_coefficient_α_eV_Å": "under 0.05"}, "ground_state": {"method": "r²SCAN+rVV10", "program": "dft", "energy_above_hull_meV_per_atom": 34, "magnetic_order": "none"}, "notes_on_the_results": {"notes": ["In so narrow a gap the coupling may have inverted the bands, which this calculation doesn't check.", "Without the coupling, neither edge is a threefold level that lies clear of the other bands, so no split-off energy is given.", "Spins at the valence edge: the band's two branches lie within 1 meV of each other. Near Γ they have no splitting that is linear in k, or one with a coefficient under 0.05 eV Å.", "Spins at the conduction edge: the band's two branches lie within 1 meV of each other. Near Γ they have no splitting that is linear in k, or one with a coefficient under 0.05 eV Å.", "The remaining notes are on the crystal's structure and ground state.", "Another structure of this formula, one from Alexandria in space group P-6m2 too but with its atoms arranged differently, lies 17 meV per atom below the crystal.", "In r²SCAN+rVV10, a gap as narrow as this crystal's is often half the real one, or less."]}, "run_times": {"this_property": ["r²SCAN single point, 2 runs (8 atoms): 7 s (50 k-points) and 11 s (256 k-points) on 4 vCPUs (Intel Xeon).", "r²SCAN single point with band energies, 2 runs (8 atoms, 147 k-points): 10 s (bands at 3 k-points) and 30 s (bands at 71 k-points) on 4 vCPUs (Intel Xeon).", "r²SCAN+SOC single point with band energies (8 atoms, 108 k-points, with a search for the band edges over many further k-points): 12 s on 16 vCPUs (AMD EPYC).", "Together these used 7.1 vCPU-minutes."]}}